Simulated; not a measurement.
{"formula": "ScCo6Ge6", "space_group": "P-62m", "property": "relaxed structure and formation energy", "method": {"name": "r²SCAN", "program": "dft", "known_error": "On magnetic metals in our tests, it missed measured formation enthalpies by 0.08 eV per atom and volumes by 2% on average. Its competing phases and elements may have used one too. Put on one zero, their energies agreed within 0.13 meV per atom in nine of ten, but about one magnetic run in fifty ended in another state."}, "notes": ["A learned potential took the relaxation's first steps, and DFT finished it. No distortion of lower symmetry was looked for, except any that an order of spins or orbitals brings, so the crystal may be unstable against one.", "The hull is built from a list of measured and predicted phases of these elements, in the same method. Most of those were relaxed by a learned potential and then loosely by DFT, which in a few left the potential's cell as it was.", "In our tests the cohesive energies of 22 transition metals missed by 0.4 eV per atom on average, and a compound carries its elements' errors in proportion.", "The states at the Fermi level are averaged over about 0.1 eV.", "A label such as Ge1 counts that element's sites, in the structure's order.", "The formation energy is relative to hcp Sc (ferromagnetic in r²SCAN, unlike the real metal; the moments lower it by about 40 meV per atom), ferromagnetic fcc Co (lower in r²SCAN than its usual form) and diamond Ge.", "r²SCAN puts the magnetic metals Cr, Fe and Co too low in energy beside many of their compounds, so one that has been made can seem unstable, most of all where that element is among its competing phases. In our tests, the formation energies of CoSb, Co₂P, Zr₂Co, HfCo₂, FeGe, FeSi and Cr₃Si lay about 0.1 to 0.2 eV per atom above measured ones, but those of Pt's alloys with Cr or Fe (CrPt₃, FePt, FePt₃ and Fe₃Pt) lay about as far below."], "caution": "Some of these results are doubtful; see the notes after them.", "values": {"formation_energy_eV_per_atom": -0.212, "energy_above_hull_meV_per_atom": 31, "cohesive_energy_eV_per_atom": 4.49, "band_gap_eV": 0.0, "states_at_fermi_level_per_eV_per_atom": 0.31, "unenhanced_sommerfeld_coefficient_mJ_per_K2_per_mol_of_atoms": 0.74, "density_g_per_cm3": 8.31, "volume_Å3_per_atom": 12.83, "magnetic_order": "antiferromagnetic", "kind_of_order_is_decided_in_this_method": true, "net_moment_μB_per_formula_unit": 0.0, "dimensions_of_bonding": 3, "is_polar": false, "nearest_neighbours_Å": {"Co–Ge": 2.41, "Ge–Ge": 2.45, "Sc–Ge": 2.62}, "neighbours": {"Sc": "8 Ge (2 at 2.62 and 6 at 2.89 Å) and 12 Co (6 at 3.05 and 6 at 3.25 Å)", "Co": "6 Ge (4 at 2.41, 1 at 2.48 and 1 at 2.72 Å), 4 Co at 2.51 Å and 2 Sc at 3.05 and 3.25 Å [distorted icosahedron]", "Ge1": "6 Co at 2.41 Å, 3 Ge at 2.89 Å and 3 Sc at 2.89 Å", "Ge2": "6 Co at 2.41 Å and 3 Ge at 2.89 Å", "Ge3": "1 Ge at 2.45 Å, 6 Co (3 at 2.48 and 3 at 2.72 Å) and 1 Sc at 2.62 Å"}, "lowest_mixture_of_other_formulas": [{"formula": "CoGe", "space_group": "Pnma", "share_of_atoms": 0.654, "formation_energy_eV_per_atom": -0.104, "structure_is_by_analogy": true}, {"formula": "Sc4Co7Ge6", "space_group": "Im-3m", "share_of_atoms": 0.327, "formation_energy_eV_per_atom": -0.536, "structure_is_from": "the Materials Project"}, {"formula": "Ge", "share_of_atoms": 0.019}], "energy_above_that_mixture_meV_per_atom": 31}, "structure": {"cell": {"a": 5.004, "c": 7.693}, "sites": [["Sc", "1a", 0, 0, 0], ["Co", "6i", 0.4746, 0, 0.2495], ["Ge", "2c", "1/3", "2/3", 0], ["Ge", "2d", "1/3", "2/3", 0.5], ["Ge", "2e", 0, 0, 0.3407]], "relaxed_in": "r²SCAN", "before_relaxation": {"source": "a calculated one from the Materials Project", "space_group": "P6/mmm", "cell": {"a": 5.044, "c": 7.791}, "sites": [["Sc", "1a", 0, 0, 0], ["Co", "6i", 0.5, 0, 0.2496], ["Ge", "2c", "1/3", "2/3", 0], ["Ge", "2d", "1/3", "2/3", 0.5], ["Ge", "2e", 0, 0, 0.3398]]}}, "notes_on_the_results": {"notes": ["The crystal's relaxation began in space group P6/mmm with 13 atoms in the primitive cell, and didn't keep that symmetry.", "Another structure of this formula, one from the Materials Project in space group P6/mmm, lies 4 meV per atom above the crystal, which counts as a tie, and has nearly the same volume.", "DFT often gives a metal weak moments that the real one lacks, so this one's may not be real."]}, "run_times": {"relaxation_and_ground_state": ["r²SCAN single point, 8 runs (13 atoms): from 9 s (245 k-points, light settings) to 24 s (294 k-points, spin-polarised, light settings) on 4 vCPUs (AMD EPYC), summing to 2.4 min.", "r²SCAN single point, 17 runs (spin-polarised): from 11 s (26 atoms, 147 k-points, light settings) to 1.9 min (13 atoms, 700 k-points) on 16 vCPUs, summing to 11 min.", "r²SCAN relaxation, 14 runs: from 11 s (13 atoms, 320 k-points, 5 steps) to 9.4 min (26 atoms, 120 k-points, spin-polarised, 11 steps) on 16 vCPUs, summing to 39 min.", "r²SCAN single point, 2 runs (13 atoms, 245 k-points, spin-polarised, light settings): 3.6 to 3.7 min each on 16 vCPUs (AMD EPYC).", "r²SCAN single point with band energies (26 atoms, 350 k-points, bands at 150 k-points, spin-polarised): 4.6 min on 16 vCPUs (AMD EPYC).", "Together these used 17 vCPU-hours."]}}